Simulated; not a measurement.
{"formula": "HfZr2NbZn8", "space_group": "R3m", "property": "electric field gradients and quadrupole couplings", "method": {"name": "r²SCAN", "program": "dft", "known_error": "In our tests on 74 crystals, none a known magnet or with a U, 83 quadrupole couplings lay typically 10% from the measured ones, but small ones can be far off, and in four salts with nearly degenerate d orbitals Fe's Mössbauer splittings were mostly 1.6 to 3 times too large."}, "notes": ["The gradients are for atoms at rest. Vzz is the tensor's principal value of largest size. A coupling is the size of eQVzz/h, for the isotope's tabulated quadrupole moment Q (Stone, IAEA, INDC(NDS)-0833, 2021). A site's number counts its element's sites in the structure's order.", "Spin–orbit coupling is left out, which can move the gradients at and beside Hf. In our tests it moved some heavy elements' by next to nothing, and Bi's in Bi₂Se₃ by over half.", "The gradients are those of the magnetic state, whose order, uneven filling of the orbitals or slight distortion can give a site a gradient or an asymmetry that the structure's symmetry forbids. Where it makes a site's atoms differ, the largest is given. An NQR line leaves out the hyperfine field of that order, which would split it.", "The remaining notes are on the crystal's structure and ground state.", "r²SCAN can give a metal moments that are too large, or that the real one lacks, and can choose the wrong order."], "values": {"sites": {"Hf": {"Vzz_1e21_V_per_m2": 4.84, "asymmetry": 0.0, "isotope": "177Hf", "quadrupole_coupling_size_MHz": 394, "highest_NQR_line_MHz": 84.5}, "Zr1": {"Vzz_1e21_V_per_m2": -1.04, "asymmetry": 0.0, "isotope": "91Zr", "quadrupole_coupling_size_MHz": 4.44, "highest_NQR_line_MHz": 1.33}, "Zr2": {"Vzz_1e21_V_per_m2": 0.54, "asymmetry": 0.0, "isotope": "91Zr", "quadrupole_coupling_size_MHz": 2.29, "highest_NQR_line_MHz": 0.686}, "Nb": {"Vzz_1e21_V_per_m2": 4.31, "asymmetry": 0.0, "Vzz_axis": "along c (towards a neighbouring Zr)", "isotope": "93Nb", "quadrupole_coupling_size_MHz": 33.4, "highest_NQR_line_MHz": 5.56}, "Zn1": {"Vzz_1e21_V_per_m2": 3.9, "asymmetry": 0.0, "isotope": "67Zn", "quadrupole_coupling_size_MHz": 11.5, "highest_NQR_line_MHz": 3.45}, "Zn2": {"Vzz_1e21_V_per_m2": 3.4, "asymmetry": 0.0, "isotope": "67Zn", "quadrupole_coupling_size_MHz": 10.0, "highest_NQR_line_MHz": 3.01}, "Zn3": {"Vzz_1e21_V_per_m2": 4.24, "asymmetry": 0.15, "isotope": "67Zn", "quadrupole_coupling_size_MHz": 12.5, "highest_NQR_line_MHz": 3.74}, "Zn4": {"Vzz_1e21_V_per_m2": 3.97, "asymmetry": 0.01, "isotope": "67Zn", "quadrupole_coupling_size_MHz": 11.7, "highest_NQR_line_MHz": 3.51}}}, "structure": {"cell": {"a": 5.147, "c": 25.072}, "sites": [["Hf", "3a", 0, 0, 0], ["Zr", "3a", 0, 0, 0.1257], ["Zr", "3a", 0, 0, 0.5024], ["Nb", "3a", 0, 0, 0.6242], ["Zn", "3a", 0, 0, 0.313], ["Zn", "3a", 0, 0, 0.8131], ["Zn", "9b", 0.1659, 0.8341, 0.8985], ["Zn", "9b", 0.1682, 0.8318, 0.3945]], "relaxed_in": "r²SCAN", "starting_structure": "a calculated one, made by putting other elements into a structure from the Materials Project or the Crystallography Open Database and relaxing it with the learned potential PET-OMat"}, "ground_state": {"method": "r²SCAN", "program": "dft", "energy_above_hull_meV_per_atom": 13, "magnetic_order": "antiferromagnetic"}, "notes_on_the_results": {"notes": ["By Löwdin's projections, Nb's d orbitals hold 4.84 electrons, and dxy + dx²−y² − (dxz + dyz)/2 − dz² is +0.17, with z along the axis of Vzz. These counts move charge from anions to cations, so they compare only between sites with like neighbours, and to about 0.03 electron. A positive imbalance makes Vzz more positive, but uneven p orbitals, which aren't counted, often outweigh it.", "At Hf, Zr1, Zr2, Zn1, Zn2, Zn3 and Zn4, a coarser mesh of k-points may change the gradient by up to a quarter, or by 0.04 × 10²¹ V/m² where it is small."]}, "run_times": {"this_property": ["r²SCAN single point with electric field gradients, 2 runs (24 atoms, spin-polarised): 2.3 min (256 k-points) and 4.2 min (675 k-points) on 16 vCPUs (AMD EPYC).", "r²SCAN single point (24 atoms, 256 k-points, spin-polarised): 3.0 min on 16 vCPUs (AMD EPYC).", "Together these used 2.6 vCPU-hours."]}}